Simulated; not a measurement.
{"formula": "Cu2AlBSe4", "space_group": "I-4", "property": "lattice thermal conductivity", "of": {"temperature_K": 600}, "method": {"name": "the phonons' Boltzmann equation with three-phonon, four-phonon and isotope scattering, and wave-like tunnelling between branches, on forces from r²SCAN", "program": "The DFT code, phono3py 4.13 and FourPhonon 1.3, with our own scripts for the force constants", "known_error": "In our test of r²SCAN near 300 K on 7 crystals with such strongly damped phonons, it was typically a factor of 1.4 from the measured value, and mostly too low."}, "notes": ["The crystal is taken as perfectly ordered, and any mixing of its elements on one kind of site, as in a solid solution, would usually lower the conductivity, and greatly if their masses differ widely.", "The conductivity is a mean over directions, for the perfect lattice as it is at 0 K, whether or not that survives to this temperature.", "The force constants were fitted to the forces in 178 randomly displaced supercells, with Born charges found by perturbation theory with r²SCAN.", "The strongest bonds set the cubic forces' share, which says little of a loosely held atom.", "The carriers' medians are weighted by the heat that each mode carries, and that of the free path needn't be the product of the other two. These medians follow whichever modes still carry the heat, so more scattering can raise them.", "Branches are counted from the lowest at each wavevector.", "The phonons' mesh has 1,210 wavevectors, and a listed mode's share of the heat is that of all its equivalent wavevectors together. The modes nearest Γ also stand for the longer waves that the mesh misses, so their shares, and those of the lowest frequencies, depend on the mesh. The four-phonon rates are sampled at random, so the lifetime and share of a mode that is scattered mostly that way can be far off.", "Tunnelling between branches is in the conductivity, and is left out of the shares of the heat and of the medians.", "The grains' walls are taken to scatter every phonon.", "An element's sites are numbered in the order in which the structure lists them.", "Wavevectors q are in the reciprocal axes of the conventional cell.", "The remaining notes are on the crystal's structure and ground state.", "r²SCAN puts Cu's and Ag's filled d levels too high, so such a compound's gap is typically 0.6 to 1.1 eV too narrow, and can close."], "caution": "Some of these results are doubtful; see the notes after them.", "structure": {"cell": {"a": 5.424, "c": 10.442}, "sites": [["Cu", "2a", 0, 0, 0], ["Cu", "2c", 0, 0.5, 0.25], ["Al", "2b", 0, 0, 0.5], ["B", "2d", 0, 0.5, 0.75], ["Se", "8g", 0.222, 0.2754, 0.8645]], "relaxed_in": "r²SCAN", "starting_structure": "a calculated one from the Open Quantum Materials Database"}, "values": {"conductivity_W_per_m_K": 2.4, "conductivity_by_axis_W_per_m_K": {"a": 2.3, "b": 2.3, "c": 2.5}, "isotopically_pure_conductivity_W_per_m_K": 2.4, "conductivity_in_100_nm_grains_W_per_m_K": 1.5, "frequency_below_which_heat_is_carried_in_100_nm_grains_cm-1": {"50%": 46, "90%": 103}, "percent_of_heat_by_the_lowest_three_branches_in_100_nm_grains": 84, "lattice_thermal_diffusivity_mm2_per_s": 1.1, "isochoric_heat_capacity_MJ_per_m3_K": 2.09, "heat_carriers": {"median_free_path_nm": 47, "median_speed_km_per_s": 2.5, "median_lifetime_ps": 17, "percent_of_heat_capacity_that_carries_half_the_heat": 0.38}, "frequency_below_which_heat_is_carried_cm-1": {"50%": 37, "90%": 74}, "percent_of_heat_by_frequency_cm-1": {"0 to 20": 19, "20 to 40": 36, "40 to 60": 28, "60 to 80": 7, "80 to 100": 3, "100 to 120": 1, "120 to 140": 1, "over 140": 4}, "percent_of_heat_by_branch": {"1": 35, "2": 34, "3": 21, "4": 1, "5": 2, "6": 1, "7 to 24": 6}, "modes_that_carry_the_most_heat": [{"branch": 2, "at": "q = (1/11, 0, 0)", "equivalent_wavevectors": 4, "frequency_cm-1": 18, "speed_km_per_s": 3.1, "lifetime_ps": 77, "percent_of_heat": 5.1}, {"branch": 3, "at": "q = (1/11, 0, 1/5)", "equivalent_wavevectors": 8, "frequency_cm-1": 43, "speed_km_per_s": 4.7, "lifetime_ps": 16, "percent_of_heat": 4.8}, {"branch": 3, "at": "q = (1/11, 0, 0)", "equivalent_wavevectors": 4, "frequency_cm-1": 26, "speed_km_per_s": 4.7, "lifetime_ps": 31, "percent_of_heat": 4.7}, {"branch": 3, "at": "q = (0, 0, 1/5)", "equivalent_wavevectors": 2, "frequency_cm-1": 31, "speed_km_per_s": 4.7, "lifetime_ps": 51, "percent_of_heat": 4.6}, {"branch": 1, "at": "q = (1/11, 0, 1/5)", "equivalent_wavevectors": 8, "frequency_cm-1": 19, "speed_km_per_s": 2.2, "lifetime_ps": 62, "percent_of_heat": 4.0}, {"branch": 1, "at": "q = (1/11, 1/11, 0)", "equivalent_wavevectors": 4, "frequency_cm-1": 18, "speed_km_per_s": 2.2, "lifetime_ps": 100, "percent_of_heat": 3.0}, {"branch": 2, "at": "q = (1/11, 1/11, 1/5)", "equivalent_wavevectors": 8, "frequency_cm-1": 26, "speed_km_per_s": 2.5, "lifetime_ps": 41, "percent_of_heat": 2.9}, {"branch": 1, "at": "q = (1/11, 0, 0)", "equivalent_wavevectors": 4, "frequency_cm-1": 17, "speed_km_per_s": 3.0, "lifetime_ps": 41, "percent_of_heat": 2.5}], "heat_capacity_weighted_anharmonic_linewidth_percent_of_frequency": 4.6, "cubic_forces_at_classical_thermal_displacements_percent_of_harmonic": 25, "four_phonon_percent_of_heat_carrying_phonons_scattering": 16, "tunnelling_percent_of_conductivity": 8}, "ground_state": {"method": "r²SCAN", "program": "dft", "energy_above_hull_meV_per_atom": 35, "magnetic_order": "none"}, "notes_on_the_results": {"notes": ["The conductivity would be 18% higher without four-phonon scattering, and unchanged in the relaxation-time approximation.", "Our own correction for the longest sound waves, which phono3py's mesh samples poorly, gives 16% of the conductivity.", "Tunnelling isn't calculated again for the mean values without four-phonon scattering, with one isotope of each element and in grains, but is held at 0.20 W/(m K).", "By the fitted force constants, the lowest optical mode at Γ is 69 cm⁻¹, moving the atoms mostly perpendicular to c, with 57% of its kinetic energy on Cu (32% on Cu2 and 25% on Cu1) and 40% on Se; and the lowest mode of the waves that double the cell, at q = (1/2, 1/2, 0), is 62 cm⁻¹, with 57% of its kinetic energy on Cu (39% on Cu1 and 19% on Cu2) and 41% on Se.", "At 600 K its phonons are strongly damped. Heat then also shifts their frequencies, which is left out, and can change the value by a third or more.", "A separate calculation of its harmonic spectrum, by frozen waves, found no imaginary mode at its own wavevectors."]}, "run_times": {"this_property": ["Drawing of randomly displaced supercells: 1 s on 4 vCPUs (Intel Xeon).", "r²SCAN single point, 78 runs: from 10 s (32 atoms, 18 k-points) to 24 s (40 atoms, 24 k-points) on 16 vCPUs (AMD EPYC), summing to 19 min.", "r²SCAN single point, 104 runs: from 15 s (24 atoms, 12 k-points) to 51 s (32 atoms, 12 k-points) on 4 vCPUs (AMD EPYC), summing to 51 min.", "r²SCAN DFPT permittivity and Born charges with their ground state (8 atoms, 5×5×5 k-mesh, further k-points of its own for the field's response): 18 s on 16 vCPUs (AMD EPYC).", "phono3py and FourPhonon, phonon Boltzmann transport with three-phonon scattering and randomly sampled four-phonon processes, after a fit of force constants to given forces (8 atoms, 1,210 three-phonon q-points): 2.4 min on 16 vCPUs (Intel Xeon).", "Together these used 9.1 vCPU-hours."]}}